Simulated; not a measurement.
{"formula": "HgBeS2", "space_group": "Pna2_1", "property": "infrared spectrum", "method": {"name": "r²SCAN, from the harmonic vibrations at Γ and the Born charges", "program": "dft", "known_error": "In our tests of r²SCAN on 200 measured infrared and Raman lines of 41 crystals, half of the frequencies were within 1.6% and nine in ten within 7%, soft ones worst, but no intensity was compared with a measurement."}, "notes": ["By symmetry, the optical modes are 12A2, seen in Raman spectra alone; and 11A1 + 11B1 + 11B2, seen in both Raman and infrared spectra.", "Only a few kinds of bond are examined in naming a mode's motion, so it may also stretch others.", "The lines are at their harmonic, transverse frequencies. Stability away from Γ wasn't calculated. Intensities are areas, averaged over directions and for a mole of the formula as it's written. A relative one has the largest as 100, and is null where symmetry forbids the line. Brackets give the direction of the field that is absorbed. Only the main shares of the kinetic energy are given.", "The values leave out spin–orbit coupling.", "The remaining notes are on the crystal's structure and ground state.", "The gap in r²SCAN is typically 20 to 30% too narrow, by our tests."], "values": {"infrared_active_lines": 33, "strongest_line_cm-1": 507, "its_intensity_km_per_mol": 547, "total_intensity_km_per_mol": 2036, "highest_polar_longitudinal_frequency_cm-1": 581, "lines": [{"frequency_cm-1": 36, "symmetry": "A1 (∥ c)", "relative_intensity": 0, "raman_active": true, "kinetic_energy": "Hg 95%"}, {"frequency_cm-1": 37, "symmetry": "A2", "relative_intensity": null, "raman_active": true, "kinetic_energy": "Hg 94%"}, {"frequency_cm-1": 42, "symmetry": "B1 (∥ a)", "relative_intensity": 0, "raman_active": true, "kinetic_energy": "Hg 90%"}, {"frequency_cm-1": 44, "symmetry": "A1 (∥ c)", "relative_intensity": 0, "raman_active": true, "kinetic_energy": "Hg 93%"}, {"frequency_cm-1": 50, "symmetry": "A2", "relative_intensity": null, "raman_active": true, "kinetic_energy": "Hg 93%"}, {"frequency_cm-1": 53, "symmetry": "B2 (∥ b)", "relative_intensity": 0, "raman_active": true, "kinetic_energy": "Hg 93%"}, {"frequency_cm-1": 60, "symmetry": "B2 (∥ b)", "relative_intensity": 0, "raman_active": true, "kinetic_energy": "Hg 96%"}, {"frequency_cm-1": 62, "symmetry": "B1 (∥ a)", "relative_intensity": 0, "raman_active": true, "kinetic_energy": "Hg 92%"}, {"frequency_cm-1": 62, "symmetry": "A2", "relative_intensity": null, "raman_active": true, "kinetic_energy": "Hg 94%"}, {"frequency_cm-1": 102, "symmetry": "B1 (∥ a)", "relative_intensity": 13, "raman_active": true, "kinetic_energy": "S 61%, Hg 26%"}, {"frequency_cm-1": 123, "symmetry": "A1 (∥ c)", "relative_intensity": 16, "raman_active": true, "kinetic_energy": "S 63%, Hg 24%"}, {"frequency_cm-1": 131, "symmetry": "B2 (∥ b)", "relative_intensity": 17, "raman_active": true, "kinetic_energy": "S 62%, Hg 27%"}, {"frequency_cm-1": 172, "symmetry": "A1 (∥ c)", "relative_intensity": 1, "raman_active": true, "kinetic_energy": "S 80%, Be 16%"}, {"frequency_cm-1": 192, "symmetry": "A2", "relative_intensity": null, "raman_active": true, "kinetic_energy": "S 80%, Be 19%"}, {"frequency_cm-1": 204, "symmetry": "A2", "relative_intensity": null, "raman_active": true, "kinetic_energy": "S 83%"}, {"frequency_cm-1": 206, "symmetry": "B1 (∥ a)", "relative_intensity": 0, "raman_active": true, "kinetic_energy": "S 82%"}, {"frequency_cm-1": 234, "symmetry": "A1 (∥ c)", "relative_intensity": 0, "raman_active": true, "kinetic_energy": "S 94%"}, {"frequency_cm-1": 237, "symmetry": "B2 (∥ b)", "relative_intensity": 3, "raman_active": true, "kinetic_energy": "S 91%"}, {"frequency_cm-1": 241, "symmetry": "A2", "relative_intensity": null, "raman_active": true, "kinetic_energy": "S 97%"}, {"frequency_cm-1": 250, "symmetry": "B1 (∥ a)", "relative_intensity": 0, "raman_active": true, "kinetic_energy": "S 94%"}, {"frequency_cm-1": 259, "symmetry": "B1 (∥ a)", "relative_intensity": 4, "raman_active": true, "kinetic_energy": "S 90%"}, {"frequency_cm-1": 262, "symmetry": "A1 (∥ c)", "relative_intensity": 0, "raman_active": true, "kinetic_energy": "S 90%"}, {"frequency_cm-1": 276, "symmetry": "B2 (∥ b)", "relative_intensity": 0, "raman_active": true, "kinetic_energy": "S 99%"}, {"frequency_cm-1": 276, "symmetry": "A2", "relative_intensity": null, "raman_active": true, "kinetic_energy": "S 96%"}, {"frequency_cm-1": 289, "symmetry": "B1 (∥ a)", "relative_intensity": 9, "raman_active": true, "kinetic_energy": "S 93%"}, {"frequency_cm-1": 293, "symmetry": "A1 (∥ c)", "relative_intensity": 0, "raman_active": true, "kinetic_energy": "S 99%"}, {"frequency_cm-1": 294, "symmetry": "A1 (∥ c)", "relative_intensity": 10, "raman_active": true, "kinetic_energy": "S 91%"}, {"frequency_cm-1": 296, "symmetry": "A2", "relative_intensity": null, "raman_active": true, "kinetic_energy": "S 93%"}, {"frequency_cm-1": 297, "symmetry": "B2 (∥ b)", "relative_intensity": 2, "raman_active": true, "kinetic_energy": "S 91%"}, {"frequency_cm-1": 301, "symmetry": "B2 (∥ b)", "relative_intensity": 0, "raman_active": true, "kinetic_energy": "S 93%"}, {"frequency_cm-1": 306, "symmetry": "A2", "relative_intensity": null, "raman_active": true, "kinetic_energy": "S 94%"}, {"frequency_cm-1": 336, "symmetry": "B1 (∥ a)", "relative_intensity": 1, "raman_active": true, "kinetic_energy": "S 97%"}, {"frequency_cm-1": 337, "symmetry": "B2 (∥ b)", "relative_intensity": 0, "raman_active": true, "kinetic_energy": "S 98%"}, {"frequency_cm-1": 463, "symmetry": "B2 (∥ b)", "relative_intensity": 0, "raman_active": true, "kinetic_energy": "Be 86%", "motion": "stretches Be–S"}, {"frequency_cm-1": 484, "symmetry": "B1 (∥ a)", "relative_intensity": 47, "raman_active": true, "kinetic_energy": "Be 78%, S 22%", "motion": "stretches Be–S"}, {"frequency_cm-1": 487, "symmetry": "A1 (∥ c)", "relative_intensity": 3, "raman_active": true, "kinetic_energy": "Be 88%", "motion": "stretches Be–S"}, {"frequency_cm-1": 489, "symmetry": "A2", "relative_intensity": null, "raman_active": true, "kinetic_energy": "Be 88%", "motion": "stretches Be–S"}, {"frequency_cm-1": 498, "symmetry": "A1 (∥ c)", "relative_intensity": 3, "raman_active": true, "kinetic_energy": "Be 81%, S 19%", "motion": "stretches Be–S"}, {"frequency_cm-1": 499, "symmetry": "B2 (∥ b)", "relative_intensity": 17, "raman_active": true, "kinetic_energy": "Be 92%", "motion": "stretches Be–S"}, {"frequency_cm-1": 503, "symmetry": "B1 (∥ a)", "relative_intensity": 24, "raman_active": true, "kinetic_energy": "Be 89%", "motion": "stretches Be–S"}, {"frequency_cm-1": 506, "symmetry": "A2", "relative_intensity": null, "raman_active": true, "kinetic_energy": "Be 80%, S 20%", "motion": "stretches Be–S"}, {"frequency_cm-1": 507, "symmetry": "A1 (∥ c)", "relative_intensity": 100, "raman_active": true, "kinetic_energy": "Be 83%, S 17%", "motion": "stretches Be–S"}, {"frequency_cm-1": 535, "symmetry": "A2", "relative_intensity": null, "raman_active": true, "kinetic_energy": "Be 91%", "motion": "stretches Be–S"}, {"frequency_cm-1": 538, "symmetry": "B2 (∥ b)", "relative_intensity": 78, "raman_active": true, "kinetic_energy": "Be 89%", "motion": "stretches Be–S"}, {"frequency_cm-1": 553, "symmetry": "B1 (∥ a)", "relative_intensity": 21, "raman_active": true, "kinetic_energy": "Be 89%", "motion": "stretches Be–S"}]}, "structure": {"cell": {"a": 6.446, "b": 7.65, "c": 6.249}, "sites": [["Hg", "4a", 0.0867, 0.1249, 0], ["Be", "4a", 0.0701, 0.6254, 0.0065], ["S", "4a", 0.0507, 0.5936, 0.6683], ["S", "4a", 0.1122, 0.1553, 0.5956]], "relaxed_in": "r²SCAN", "starting_structure": "a calculated one from the Alexandria database"}, "ground_state": {"method": "r²SCAN", "program": "dft", "energy_above_hull_meV_per_atom": 44, "magnetic_order": "none"}, "notes_on_the_results": {"notes": ["The Born charges, as means over directions and each element's atoms, are 2.47 for Hg, 1.81 for Be and −2.14 for S."]}, "run_times": {"this_property": ["r²SCAN DFPT Γ-point phonons, permittivity and Born charges with their ground state (16 atoms, 54 k-points, further k-points of its own for the field's response): 54 s on 16 vCPUs (AMD EPYC)."]}}